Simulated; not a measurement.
{"formula": "BaWO4", "space_group": "P2_1/c", "property": "point defect", "of": {"defect": "C on O's site", "site": ["O", "4e", 0.2235, 0.7264, 0.5465]}, "method": {"name": "DD-RSH-CAM supercell at one k-point, with the atoms held where r²SCAN left them after a search in PBEsol, and corrected for its size", "program": "VASP 6.6.1, with our DFT code for the band gap and the permittivities, and pydefect 0.10.1 for the correction", "known_error": "Four deep acceptors' levels were 0.4 to 1.2 eV deeper than measured."}, "notes": ["The remaining notes are on the crystal's structure and ground state.", "A real form can lie above another if it is made at high pressure or temperature. DFT can also misrank two forms, as r²SCAN puts rutile above anatase, and hcp Co above bcc.", "In a wide-gap oxide of Ti, V, Nb, Ta, Mo or W, the gap in r²SCAN is typically 0 to 15% below the measured edge of absorption, by our tests."], "caution": "Some of these results are doubtful; see the notes after them.", "values": {"host_band_gap_eV": 6.54, "stable_charges": null, "transition_levels": [{"charges": "+4/+3", "above_valence_band_eV": 3.69, "below_conduction_band_eV": 2.85}, {"charges": "+3/+1", "above_valence_band_eV": null, "below_conduction_band_eV": null}, {"charges": "+1/0", "above_valence_band_eV": 4.25, "below_conduction_band_eV": 2.29}, {"charges": "0/-2", "above_valence_band_eV": 4.54, "below_conduction_band_eV": 2.0}]}, "structure": {"cell": {"a": 7.513, "b": 7.168, "c": 14.758, "beta": 116.23}, "sites": [["Ba", "4e", -0.0002, 0.1539, 0.1574], ["Ba", "4e", 0.4969, 0.5633, 0.8536], ["W", "4e", 0.0112, 0.1563, 0.4186], ["W", "4e", 0.4269, 0.5546, 0.5838], ["O", "4e", 0.1237, 0.0736, 0.5746], ["O", "4e", 0.1437, 0.7515, 0.7056], ["O", "4e", 0.1606, 0.1358, 0.974], ["O", "4e", 0.1779, 0.0232, 0.3875], ["O", "4e", 0.2235, 0.7264, 0.5465], ["O", "4e", 0.3797, 0.0856, 0.1718], ["O", "4e", 0.374, 0.1885, 0.83], ["O", "4e", 0.4223, 0.635, 0.4464]], "relaxed_in": "r²SCAN", "starting_structure": "a calculated one from the Materials Project"}, "ground_state": {"method": "r²SCAN", "program": "our DFT code", "energy_above_hull_meV_per_atom": 35, "magnetic_order": "none"}, "notes_on_the_results": {"notes": ["Charges from +4 to −2 were calculated, in a supercell of 96 atoms whose images lie 10.4 Å apart. There, at one mean-value k-point, away from Γ, VASP relaxed 24 defect structures with PBEsol, and then, with r²SCAN, the best at each charge that the defect held. A relaxation stops, often at its first step in the second functional, once it is predicted to gain under 4 meV more in the first or 8 meV in the second, and that gain is counted. One that runs out of steps may have up to 50 meV left. The size correction (after Kumagai and Oba) uses a static permittivity of 13.5 to 18.4 by axis. Of three sites it is on the one that is lowest at a charge of −2, by 0.01 and 0.21 eV in PBEsol. Its other charges were started only there, and on another site its levels may differ. Of the eight sites that O has, only three were calculated.", "VASP then ran DD-RSH-CAM on seven of the defect's structures and on the perfect cell, with the atoms held. Those are the states that were stable in r²SCAN or might become so, and the hybrid hasn't tested any other charge. The valence-band top is the perfect cell's highest level, moved by r²SCAN's step from its k-point to the true top, and the gap of 6.5 eV is DD-RSH-CAM's by our DFT code. These values leave out spin–orbit coupling, which narrows the ground state's gap by 0.06 eV. DD-RSH-CAM's share of exact exchange falls from 100% at short range to 25% at long range, which is the inverse of the crystal's electronic permittivity, and is half way between at 0.3 Å. Where a band edge is made of d levels whose shell isn't full, DD-RSH-CAM's gap can be far too wide: by 1 to 3 eV in the monoxides from MnO to NiO (Liu et al., 2020, J. Phys.: Condens. Matter 32, 015502). In our tests it is 0.7 eV too wide in TiO₂, whose shell is empty, and in LiCoO₂, whose cobalt has no moment, it is 6.5 eV where HSE06 gives 4.2.", "At a charge of +2 it was run only without spin, between two states that have spin. So a lower state there may have been missed, and the level that skips it isn't settled.", "As the Fermi level rises through the gap, the defect's charge seems to go from +4 to +3, then +1, then 0, then −2. (+4/+3) lies 3.69 eV above the valence-band top and 2.85 eV below the conduction-band bottom. (+3/+1) isn't settled, and came out 3.89 eV above the valence-band top and 2.65 eV below the conduction-band bottom. It takes more than one electron at once (negative U), and there the charge +2 lies 0.14 eV higher. (+1/0) lies 4.25 eV above the valence-band top and 2.29 eV below the conduction-band bottom. (0/−2) lies 4.54 eV above the valence-band top and 2.00 eV below the conduction-band bottom. It takes more than one electron at once (negative U), and there the charge −1 lies 0.18 eV higher.", "Counting from the valence-band top, the study from r²SCAN's energies, in HSE06's gap of 5.1 eV, has (+4/+2) at 2.50 eV; (+2/+1) at 2.58 eV; (+1/0) at 3.20 eV; (0/−2) at 3.53 eV. That puts (+4/+2) 2.64 eV, (+2/+1) 2.56 eV, (+1/0) 1.93 eV and (0/−2) 1.61 eV below HSE06's conduction-band bottom.", "At a charge of −2, it has 2 W at 1.85 to 2.00 Å, where O had 2 W at 1.85 to 2.21 Å, and lies 0.3 Å off the site. At a charge of 0, it has 1 O at 1.48 Å and 2 W at 2.01 Å, where O had 2 W at 1.85 to 2.21 Å, and lies 0.6 Å off the site. At a charge of +1, with one unpaired electron and 62% of the atoms' spin on one C and one O, it has 1 O at 1.38 Å and 1 W at 2.05 Å, where O had 2 W at 1.85 to 2.21 Å (of which 1 W is now 2.13 Å away), and lies 0.7 Å off the site, and one O atom has moved 0.7 Å towards the defect's site. At a charge of +3, with one unpaired electron and 65% of the atoms' spin on one W, it has 2 O at 1.26 to 1.32 Å and 1 W at 2.00 Å, where O had 2 W at 1.85 to 2.21 Å (of which 1 W is now 3.06 Å away), and lies 1.5 Å off the site, and one O atom has moved 3.1 Å towards the defect's site. At a charge of +4, it has 2 O at 1.24 to 1.29 Å and 1 W at 2.08 Å, where O had 2 W at 1.85 to 2.21 Å (of which 1 W is now 3.05 Å away), and lies 1.5 Å off the site, and one O atom has moved 3.1 Å towards the defect's site.", "At a charge of +3, DD-RSH-CAM leaves a force of 1.8 eV/Å, net of any in the perfect cell, on an atom, so that state might gain up to some tenths of an eV by relaxing.", "No charge more positive than +4 was calculated, though it may reach one, so a level may be missing. Only the nearest neighbours are listed, so longer bonds may be left out.", "The remaining notes are on the crystal's structure and ground state.", "The crystal lies 35 meV per atom above another structure of this formula, one from the Materials Project in space group I4_1/a."]}, "run_times": {"this_property": ["Our DFT code, r²SCAN DFPT permittivity and Born charges with their ground state (48 atoms, 18 k-points, further k-points of its own for the field's response): 41 s on 16 vCPUs (AMD EPYC).", "Our DFT code, RPA@r²SCAN dielectric matrix at one q-point with its ground state (48 atoms, 2 k-points, 2,974 empty bands, 100 eV screening cutoff): 6.6 min on 16 vCPUs (AMD EPYC).", "Our DFT code, DD-RSH-CAM single point (48 atoms, 8 k-points): 2.5 min on 32 vCPUs (AMD EPYC).", "Our DFT code, DD-RSH-CAM's screened stand-in single point with band energies (48 atoms, 8 k-points, bands at 1 k-point): 4.0 min on 32 vCPUs (AMD EPYC).", "Our DFT code, r²SCAN single point (48 atoms, 18 k-points): 12 s on 16 vCPUs (AMD EPYC).", "Our DFT code, HSE06 single point with band energies (48 atoms, 8 k-points, bands at 1 k-point): 2.3 min on 32 vCPUs (AMD EPYC).", "Our DFT code, r²SCAN single point with band energies (48 atoms, 32 k-points, bands at 4 k-points): 16 s on 16 vCPUs (AMD EPYC).", "Our DFT code, r²SCAN DFPT Γ-point phonons, permittivity and Born charges with their ground state (48 atoms, 18 k-points, further k-points of its own for the field's response): 4.6 min on 16 vCPUs (AMD EPYC).", "pydefect, finite-size charge corrections, 33 runs: 2 to 4 s each on 4 vCPUs, summing to 89 s.", "Its runs, timed or not, include those on the perfect crystal, and the semilocal search for the defect's structures."]}}